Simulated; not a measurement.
{"material": "amorphous Si₈₈P₁₂ oxide", "family": "silicate glasses and oxynitrides", "design": {"base": "Si", "second": "P", "second_percent": 12, "third": null, "third_percent": 0, "fourth": null, "fourth_percent": 0, "nitrogen": 0}, "nominal_atomic_percent": {"O": 67.32, "P": 3.92, "Si": 28.76}, "method": "The learned potential PET-MAD-S 1.6 cooled 6 melts of about 101 atoms (starting temperature 4300 to 4400 K) at 95 to 98 K/ps, with its pressure corrected to DFT's, to 45% of their starting temperature, and then to 300 K in a few ps. r²SCAN+rVV10 then relaxed each glass's atoms and volume at 0 K. Springs kept the hot anions from pairing. So fast a quench leaves more disorder than a real glass has, and the composition may really crystallise or unmix. VASP then calculated the cells in r²SCAN+rVV10 at one k-point, without spin. A cell counts as relaxed if no force is over 0.15 eV/Å. A learned potential proposes how the ions follow a strain or a field, and directions in which it slides are pinned. That can leave one cell's modulus a fifth too high. The moduli are Voigt's averages, an upper bound. Neighbours are counted within 1.32 times the cation's usual distance to its three nearest anions, and their means are over the cations. The mean bond length averages each kind of bond's median. The formation energy is from the elements' crystals and molecules, whose runs had their own cutoff and k-meshes, with no correction. The electrons' responses are plain r²SCAN's. The spectrum is of independent electrons on a finer mesh, with the empty bands raised by HSE06's shift. Tauc's line is fitted where α is 30,000 to 200,000 per cm, and no gap is given where it ends well below the cells' lowest transitions. The index is at 633 nm, from ε∞ in a finite field, with that spectrum's dispersion.", "check_against_measurements": {"summary": "Against measurements on dense films and bulk glasses of oxides and oxynitrides, this method's mean error, and its root-mean-square error in a change, were: density 1% low and 5% (45 cases); Young's modulus 18% low and 21% (29 cases); index 1% high and 3% (34 cases); dielectric constant κ 3% low and 37% (76 cases); Tauc gap 13% low and 23% (31 cases, and 1 with no value). Over amorphous materials of all sorts, they were 1% high and 2% for 50 bond lengths, and 1% high and 13% for 53 coordination numbers. No formation energy or thermal conductivity was compared.", "properties": {"density": {"bar": "met", "least_change_taken_as_resolved": "12%"}, "Young's modulus": {"bar": "missed, with an error in a change of 21% (23% among films), against a bar of 11% and 64% for predicting no change", "least_change_taken_as_resolved": "26%"}, "refractive index": {"bar": "missed, with an error in a change of 4.1% among films, against a bar of 3.5% and 19% for predicting no change", "least_change_taken_as_resolved": "7%"}, "dielectric constant κ": {"bar": "missed, with an error in a change of 37% (45% among films), against a bar of 15% and 90% for predicting no change", "least_change_taken_as_resolved": "57%"}, "Tauc gap": {"bar": "missed, with an error in a change of 23%, against a bar of 9% and 39% for predicting no change", "least_change_taken_as_resolved": "26%"}, "mean bond length": {"bar": "missed, with an error in a change of 2.7% among films, against a bar of 2% and 22% for predicting no change", "least_change_taken_as_resolved": "4%"}, "mean coordination number": {"bar": "missed, with an error in a change of 13% (15% among films), against a bar of 10% and 69% for predicting no change", "least_change_taken_as_resolved": "17%"}}}, "density_g_per_cm3": {"mean": 2.321, "standard_error": 0.049, "cells": 6}, "youngs_modulus_gpa": {"mean": 68.845, "standard_error": 4.605, "cells": 6}, "refractive_index": {"mean": 1.493, "standard_error": 0.01, "cells": 4}, "static_dielectric_constant": {"mean": 4.11, "standard_error": 0.141, "cells": 4}, "tauc_gap_ev": {"mean": 7.937, "standard_error": 0.18, "cells": 4}, "mean_coordination": {"mean": 4.01, "standard_error": 0.013, "cells": 6}, "mean_bond_length_angstrom": {"mean": 1.611, "standard_error": 0.001, "cells": 6}, "formation_energy_ev_per_atom": {"mean": -2.878, "standard_error": 0.007, "cells": 6}, "reuss_lower_bound_on_youngs_modulus_gpa": 62.545, "neighbours": {"O": {"P": {"number": 0.233, "median_distance_angstrom": 1.56}, "Si": {"number": 1.713, "median_distance_angstrom": 1.618}}, "P": {"O": {"number": 3.958, "median_distance_angstrom": 1.56}}, "Si": {"O": {"number": 4.017, "median_distance_angstrom": 1.618}}}, "spectrum": {"note": "Near and below the gap it includes the defect states that so fast a quench leaves.", "photon_energy_ev": [6.9, 7.4, 7.9, 8.4, 8.9, 9.4, 9.9, 10.4, 10.9], "epsilon_2": [0.008, 0.023, 0.05, 0.093, 0.185, 0.353, 0.695, 1.036, 1.519]}, "notes_on_the_results": {"remarks": ["HSE06's highest filled and lowest empty levels at Γ, which may be a defect's, lie 6.22, 6.08, 6.82, 6.58 eV apart in the cells. It puts the six levels on each side of the gap 1.17 eV further apart, on average, than r²SCAN does.", "Tauc's line is fitted to the cells' mean r²SCAN spectrum of independent electrons, raised by that much, where α is 30,000 to 200,000 cm⁻¹. α first reaches 10,000 cm⁻¹ at 7.60 eV and 100,000 cm⁻¹ at 9.50 eV.", "The cells' own indices are 1.507, 1.462, 1.497, 1.505, and those cells' mean density is 2.375 g/cm³."]}, "run_times": ["melt and quench on the learned potential PET-MAD-S 1.6 (with VASP's single points, to correct its pressure), 6 runs (101 atoms): 4,545 to 4,754 s each on 4 vCPUs (AMD EPYC).", "r²SCAN+rVV10 relaxation in VASP, 6 runs (101 atoms): 216 to 509 s each on 16 vCPUs (AMD EPYC, Intel Xeon).", "r²SCAN response to a field in VASP, 4 runs (101 atoms): 629 to 1,829 s each on 16 vCPUs (AMD EPYC, Intel Xeon).", "r²SCAN response to a field in VASP (again, by damped steps, as the Born charges had missed their sum rule), 2 runs (101 atoms): 1,678 to 2,145 s each on 16 vCPUs (AMD EPYC).", "r²SCAN+rVV10 force constants in VASP, 4 runs (101 atoms): 578 to 682 s each on 16 vCPUs (AMD EPYC).", "r²SCAN+rVV10 elastic constants in VASP, 6 runs (101 atoms): 649 to 1,135 s each on 16 vCPUs (AMD EPYC, Intel Xeon).", "HSE06 levels in VASP, 4 runs (101 atoms): 145 to 204 s each on 16 vCPUs (AMD EPYC).", "r²SCAN optical spectrum in VASP, 4 runs (101 atoms): 343 to 603 s each on 16 vCPUs (AMD EPYC, Intel Xeon)."]}